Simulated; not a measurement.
{"formula": "Cu10Te4S13", "space_group": "Cm", "property": "point defect", "of": {"defect": "N on S's site", "site": ["S", "2a", 0.9631, 0, 0.2229]}, "method": {"name": "r²SCAN supercell at one k-point, searched from several starting structures in PBEsol, corrected for its size, and set against HSE06's band edges", "program": "VASP 6.6.1, with our DFT code for the band edges and the permittivity, and pydefect 0.10.1 for the correction", "known_error": "Twenty-four acceptors' levels were 0.26 eV from measured ones on average, and mostly too deep; formation energies were 0.5 eV off for Schottky and Frenkel pairs, nearly all in halides, and a like calculation of neutral oxygen vacancies was 0.8 eV off."}, "notes": ["N₂ is taken as no richer than at 1000 K and 1 bar, and all else is at 0 K.", "Only the nearest neighbours are listed, so longer bonds may be left out.", "The remaining notes are on the crystal's structure and ground state.", "r²SCAN puts Cu's and Ag's filled d levels too high, so such a compound's gap is typically 0.6 to 1.1 eV too narrow, and can close."], "caution": "Some of these results are doubtful; see the notes after them.", "structure": {"cell": {"a": 10.142, "b": 14.619, "c": 8.914, "beta": 124.49}, "sites": [["Cu", "2a", 0, 0, 0], ["Cu", "2a", 0.4311, 0, 0.9897], ["Cu", "4b", 0.0952, 0.3742, 0.7456], ["Cu", "4b", 0.2147, 0.2545, 0.4976], ["Cu", "4b", 0.3305, 0.1098, 0.2265], ["Cu", "4b", 0.3356, 0.3747, 0.2451], ["Te", "2a", 0.2112, 0, 0.5283], ["Te", "2a", 0.6991, 0, 0.4696], ["Te", "4b", 0.4698, 0.2646, 0.9831], ["S", "2a", 0.2286, 0, 0.02], ["S", "2a", 0.7419, 0, 0.7711], ["S", "2a", 0.9631, 0, 0.2229], ["S", "4b", 0.0781, 0.3867, 0.9921], ["S", "4b", 0.1995, 0.2363, 0.7438], ["S", "4b", 0.3419, 0.1263, 0.4807], ["S", "4b", 0.3693, 0.3747, 0.5203], ["S", "4b", 0.453, 0.2401, 0.2453]], "relaxed_in": "r²SCAN", "starting_structure": "a calculated one from the Open Quantum Materials Database"}, "values": {"host_band_gap_eV": 1.25, "stable_charges": [-1], "further_charges_may_be_stable": true, "transition_levels": [], "formation_energy_with_fermi_level_at_valence_band_top_eV": {"-1": 3.9}, "formation_energy_with_fermi_level_in_mid_gap_eV": 3.27, "growth_for_these_energies": {"favours_the_defect": "most", "chemical_potentials_from_elements_at_0_K_eV": {"N": -1.03, "S": 0.0}, "in_equilibrium_with": ["the phases into which the crystal would decompose, in its place", "N₂ gas at 1000 K and 1 bar", "elemental S"]}}, "ground_state": {"method": "r²SCAN", "program": "our DFT code", "energy_above_hull_meV_per_atom": 19, "magnetic_order": "none"}, "notes_on_the_results": {"notes": ["Charges from +1 to −1 were calculated, in a supercell of 54 atoms whose images lie 10.1 Å apart. There, at one mean-value k-point, away from Γ, VASP relaxed twelve defect structures with PBEsol, and then, with r²SCAN, the best at each charge that the defect held. A relaxation stops, often at its first step in the second functional, once it is predicted to gain under 4 meV more in the first or 8 meV in the second, and that gain is counted. One that runs out of steps may have up to 50 meV left. The size correction (after Kumagai and Oba) uses a static permittivity of 12.5 to 13.7 by axis. Of three sites it is on the one that is lowest at a charge of −1, by 0.08 and 0.32 eV in PBEsol. Its other charges were started only there, and on another site its levels may differ. Of the eight sites that S has, only three were calculated.", "Aligned by the mean electrostatic potential, HSE06's valence-band top lies 0.63 eV below r²SCAN's, and its conduction-band bottom 0.03 eV above r²SCAN's, whose gap is 0.59 eV with the supercell's settings. These values leave out spin–orbit coupling, which narrows the ground state's gap by 0.02 eV. Unless it is said below, a deep level stays put while those edges move, so its depth changes by that edge's shift.", "At a charge of −1, it has 3 Cu at 1.94 to 2.05 Å and 1 Te at 1.96 Å, where S had 3 Cu at 2.22 to 2.31 Å and 1 Te at 2.45 Å. At a charge of +1, it has 1 S at 1.67 Å and 3 Cu at 1.87 to 2.00 Å, where S had 3 Cu at 2.22 to 2.31 Å and 1 Te at 2.45 Å (of which 1 Te is now 3.59 Å away), and lies 1.0 Å off the site, and one S atom has moved 0.7 Å towards the defect's site.", "These energies put the crystal 19 meV per atom above its competing phases of other formulas, which is within the functional's error, so it is taken as level with them, which narrows the chemical potentials' range or fixes them.", "The energy at a charge of +1 turns on whether one of its orbitals shifts with a band edge from r²SCAN to HSE06, so neither that nor its levels are settled. Whether a charge more positive than −1 is stable isn't known, since that turns on an energy that this method can't give.", "These numbers aren't settled, and are only for information. With the Fermi level at the valence-band top, the formation energy came out at 3.66 eV at a charge of +1. Counted from the valence-band top, the runs put the level (+1/−1) at 0.12 eV."]}, "run_times": {"this_property": ["Our DFT code, HSE06 single point with band energies (27 atoms, 3×3×3 k-mesh, bands at 5 k-points): 6.3 min on 32 vCPUs (AMD EPYC).", "Our DFT code, r²SCAN single point with band energies (27 atoms, 32 k-points, bands at 4 k-points): 13 s on 16 vCPUs (AMD EPYC).", "Our DFT code, r²SCAN DFPT Γ-point phonons, permittivity and Born charges with their ground state (27 atoms, 45 k-points, 135-point k-mesh for the density and further k-points of its own for the field's response): 14 min on 16 vCPUs (AMD EPYC).", "pydefect, finite-size charge corrections, 11 runs: 2 to 3 s each on 4 vCPUs (AMD EPYC), summing to 23 s.", "Its runs, timed or not, include those on the perfect crystal, and any on an element, but not those behind its hull of competing phases."]}}